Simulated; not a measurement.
{"formula": "MnPuF6·3H2O", "space_group": "Cc", "property": "electric field gradients and quadrupole couplings", "method": {"name": "r²SCAN+U (U = 1.7 eV on Mn and 1 eV on Pu)", "program": "dft", "known_error": "In our tests on 74 crystals, none a known magnet or with a U, 83 quadrupole couplings lay typically 10% from the measured ones, but small ones can be far off, and in four salts with nearly degenerate d orbitals Fe's Mössbauer splittings were mostly 1.6 to 3 times too large."}, "notes": ["The gradients are for atoms at rest. Vzz is the tensor's principal value of largest size. A coupling is the size of eQVzz/h, for the isotope's tabulated quadrupole moment Q (Stone, IAEA, INDC(NDS)-0833, 2021). A site's number counts its element's sites in the structure's order.", "Spin–orbit coupling is left out, which can move the gradients at and beside Pu. In our tests it moved some heavy elements' by next to nothing, and Bi's in Bi₂Se₃ by over half.", "The gradients are those of the magnetic state, whose order, uneven filling of the orbitals or slight distortion can give a site a gradient or an asymmetry that the structure's symmetry forbids. Where it makes a site's atoms differ, the largest is given. An NQR line leaves out the hyperfine field of that order, which would split it.", "Our tests had no ²H. Where water or a CH₃, NH₃ or NH₄ group turns, a measured coupling is an average, and can be far smaller.", "The remaining notes are on the crystal's structure and ground state.", "In our tests on five chlorides and bromides, the gap in r²SCAN with a U was up to 1.5 eV too narrow. We have tested no fluoride, whose gap may be several eV too narrow.", "r²SCAN+U can choose the wrong magnetic order, or give one to a crystal that really has none."], "caution": "Some of these results are doubtful; see the notes after them.", "structure": {"cell": {"a": 12.205, "b": 7.008, "c": 7.929, "beta": 92.05}, "sites": [["Mn", "4a", 0, 0.2422, 0], ["Pu", "4a", 0.2491, 0.4858, 0.7469], ["O", "4a", 0.0986, 0.0203, 0.4506], ["O", "4a", 0.2423, 0.1243, 0.7167], ["O", "4a", 0.4295, 0.0237, 0.0815], ["H", "4a", 0.0745, 0.128, 0.3818], ["H", "4a", 0.1438, 0.0749, 0.5436], ["H", "4a", 0.2042, 0.0613, 0.808], ["H", "4a", 0.3113, 0.0578, 0.6961], ["H", "4a", 0.3921, 0.1314, 0.0269], ["H", "4a", 0.4843, 0.0817, 0.1597], ["F", "4a", 0.0812, 0.3473, 0.7959], ["F", "4a", 0.1224, 0.2894, 0.1837], ["F", "4a", 0.1748, 0.3919, 0.4927], ["F", "4a", 0.3076, 0.3436, 0.0047], ["F", "4a", 0.3601, 0.2829, 0.3453], ["F", "4a", 0.4154, 0.3701, 0.7006]], "relaxed_in": "r²SCAN+U (U = 1.7 eV on Mn and 1 eV on Pu)", "starting_structure": "a calculated one from the Open Quantum Materials Database"}, "values": {"sites": {"Mn": {"Vzz_1e21_V_per_m2": 2.82, "asymmetry": 0.17, "Vzz_axis": "at 78° to its shortest bond (to F)", "isotope": "55Mn", "quadrupole_coupling_size_MHz": 22.5, "highest_NQR_line_MHz": 6.7}, "Pu": {"Vzz_1e21_V_per_m2": null}, "O1": {"Vzz_1e21_V_per_m2": -12.8, "asymmetry": 0.83, "isotope": "17O", "quadrupole_coupling_size_MHz": 7.93, "highest_NQR_line_MHz": 2.16}, "O2": {"Vzz_1e21_V_per_m2": -12.3, "asymmetry": 0.85, "isotope": "17O", "quadrupole_coupling_size_MHz": 7.61, "highest_NQR_line_MHz": 2.06}, "O3": {"Vzz_1e21_V_per_m2": -13.0, "asymmetry": 0.78, "isotope": "17O", "quadrupole_coupling_size_MHz": 8.04, "highest_NQR_line_MHz": 2.21}, "H1": {"Vzz_1e21_V_per_m2": 3.92, "asymmetry": 0.1, "isotope": "2H", "quadrupole_coupling_size_MHz": 0.271, "highest_NQR_line_MHz": 0.21}, "H2": {"Vzz_1e21_V_per_m2": 3.35, "asymmetry": 0.1, "isotope": "2H", "quadrupole_coupling_size_MHz": 0.232, "highest_NQR_line_MHz": 0.18}, "H3": {"Vzz_1e21_V_per_m2": 3.45, "asymmetry": 0.09, "isotope": "2H", "quadrupole_coupling_size_MHz": 0.238, "highest_NQR_line_MHz": 0.184}, "H4": {"Vzz_1e21_V_per_m2": 3.39, "asymmetry": 0.09, "isotope": "2H", "quadrupole_coupling_size_MHz": 0.234, "highest_NQR_line_MHz": 0.181}, "H5": {"Vzz_1e21_V_per_m2": 3.64, "asymmetry": 0.11, "isotope": "2H", "quadrupole_coupling_size_MHz": 0.252, "highest_NQR_line_MHz": 0.196}, "H6": {"Vzz_1e21_V_per_m2": 3.3, "asymmetry": 0.13, "isotope": "2H", "quadrupole_coupling_size_MHz": 0.228, "highest_NQR_line_MHz": 0.178}, "F1": {"Vzz_1e21_V_per_m2": 6.32, "asymmetry": 0.97}, "F2": {"Vzz_1e21_V_per_m2": 6.35, "asymmetry": 0.53}, "F3": {"Vzz_1e21_V_per_m2": 5.98, "asymmetry": 0.47}, "F4": {"Vzz_1e21_V_per_m2": -3.67, "asymmetry": 0.82}, "F5": {"Vzz_1e21_V_per_m2": 5.44, "asymmetry": 0.56}, "F6": {"Vzz_1e21_V_per_m2": 6.05, "asymmetry": 0.45}}}, "ground_state": {"method": "r²SCAN+U", "program": "dft", "energy_above_hull_meV_per_atom": 0, "magnetic_order": "ferromagnetic"}, "notes_on_the_results": {"notes": ["In 10²¹ V/m², Vzz comes out as −25.5 (asymmetry 0.54) at Pu. That isn't given as a value, since the f shell may be partly filled, and this calculation can't be relied on for which of its orbitals are filled.", "By Löwdin's projections, Mn's d orbitals hold 5.16 electrons, and dxy + dx²−y² − (dxz + dyz)/2 − dz² is 0.00, with z along the axis of Vzz. These counts move charge from anions to cations, so they compare only between sites with like neighbours, and to about 0.03 electron. A positive imbalance makes Vzz more positive, but uneven p orbitals, which aren't counted, often outweigh it.", "Where the asymmetry is near 1, Vzz's sign and axis say little.", "The remaining notes are on the crystal's structure and ground state.", "The crystal's relaxation began in space group C2/c with 34 atoms in the primitive cell, and didn't keep that symmetry.", "The ground state's moments on plutonium are the spins alone, without the orbital moments that spin–orbit coupling brings. The real moments on plutonium, and their order, may be quite different, or they may vanish.", "The electrons with a U may settle in several states, and this is the lowest that a search found in this cell. An order of f orbitals can distort a crystal far more here than it really does."]}, "run_times": {"this_property": ["r²SCAN+U single point with electric field gradients (34 atoms, 144 k-points, spin-polarised): 2.9 min on 16 vCPUs (Intel Xeon).", "r²SCAN+U single point (34 atoms, 144 k-points, spin-polarised): 3.3 min on 16 vCPUs (Intel Xeon).", "Together these used 99 vCPU-minutes."]}}